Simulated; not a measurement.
{"formula": "ZnS", "space_group": "P3m1", "property": "lattice thermal conductivity", "of": {"temperature_K": 300}, "method": {"name": "the phonons' Boltzmann equation with three-phonon, four-phonon and isotope scattering, and wave-like tunnelling between branches, on forces from r²SCAN", "program": "The DFT code, phono3py 4.13 and FourPhonon 1.3, with our own scripts for the force constants", "known_error": "Our test against measurement left out runs that failed such a check."}, "notes": ["Wavevectors q are in the reciprocal axes of the conventional cell.", "The remaining notes are on the crystal's structure and ground state.", "The gap in r²SCAN is typically 20 to 30% too narrow, by our tests."], "caution": "Some of these results are doubtful; see the notes after them.", "structure": {"cell": {"a": 3.809, "c": 49.843}, "sites": [["Zn", "1a", 0, 0, 0], ["Zn", "1a", 0, 0, 0.125], ["Zn", "1a", 0, 0, 0.2501], ["Zn", "1a", 0, 0, 0.3751], ["Zn", "1a", 0, 0, 0.625], ["Zn", "1a", 0, 0, 0.7501], ["Zn", "1b", "1/3", "2/3", 0.0625], ["Zn", "1b", "1/3", "2/3", 0.3126], ["Zn", "1b", "1/3", "2/3", 0.5001], ["Zn", "1b", "1/3", "2/3", 0.6876], ["Zn", "1b", "1/3", "2/3", 0.8751], ["Zn", "1c", "2/3", "1/3", 0.1876], ["Zn", "1c", "2/3", "1/3", 0.4376], ["Zn", "1c", "2/3", "1/3", 0.5626], ["Zn", "1c", "2/3", "1/3", 0.8125], ["Zn", "1c", "2/3", "1/3", 0.9376], ["S", "1a", 0, 0, 0.0782], ["S", "1a", 0, 0, 0.2033], ["S", "1a", 0, 0, 0.3283], ["S", "1a", 0, 0, 0.5782], ["S", "1a", 0, 0, 0.7033], ["S", "1a", 0, 0, 0.9532], ["S", "1b", "1/3", "2/3", 0.0156], ["S", "1b", "1/3", "2/3", 0.2657], ["S", "1b", "1/3", "2/3", 0.4532], ["S", "1b", "1/3", "2/3", 0.6407], ["S", "1b", "1/3", "2/3", 0.8282], ["S", "1c", "2/3", "1/3", 0.1407], ["S", "1c", "2/3", "1/3", 0.3908], ["S", "1c", "2/3", "1/3", 0.5158], ["S", "1c", "2/3", "1/3", 0.7657], ["S", "1c", "2/3", "1/3", 0.8908]], "relaxed_in": "r²SCAN", "starting_structure": "a calculated one from the Materials Project"}, "values": {"conductivity_W_per_m_K": null}, "ground_state": {"method": "r²SCAN", "program": "dft", "energy_above_hull_meV_per_atom": 0, "magnetic_order": "none"}, "notes_on_the_results": {"notes": ["The conductivity isn't settled, since the mesh of phonons is too coarse for it.", "The solution itself came to 23.9 W/(m K), as a mean over directions. That and the figures below may be far off, and count as no values. The force constants were fitted to the forces in 48 randomly displaced supercells, with Born charges found by perturbation theory with r²SCAN.", "By direction, the solution came to 22.1 W/(m K) in the plane of a and b, and 27.3 along c. These values by direction aren't settled, since the mesh of phonons is too coarse for them.", "The heat capacity is 1.91 MJ/(m³ K). In displacements as large as classical thermal motion's, the cubic forces are 21% of the harmonic ones. The strongest bonds set that figure, which says little of a loosely held atom. Over all the modes, most of which carry little heat, the phonons' widths are on average 1.8% of their frequencies. Four-phonon collisions make 19% of the scattering of those that carry the heat.", "Half of the heat is carried by phonons below 54 cm⁻¹, and nine tenths below 122, in a spectrum that reaches 343 and whose widest gap runs from 204 to 272. Half is carried by free paths of over 220 nm, in modes that hold 1.4% of the heat capacity. Half is carried by phonons that are faster than 2.4 km/s, and half by those that live longer than 110 ps. These medians follow whichever modes still carry the heat, so more scattering can raise them.", "By frequency, 32% of the heat is carried below 40 cm⁻¹, and from there, in steps of 20 cm⁻¹, the shares are 21, 21, 13, 2 and 5%, with 5% above 140. By branch, counted from the lowest at each wavevector, the first 6 carry 10, 10, 7, 6, 5 and 5%, and the other 90 together 57%.", "These are the 8 modes with the largest shares of the heat on this mesh of 147 wavevectors, each with its number of equivalent wavevectors, its frequency, speed and lifetime, and their joint share: branch 8 at q = (0, 0, 1/3), ×2, 27 cm⁻¹, 5.9 km/s, 270 ps, 4.0%; branch 2 at q = (1/7, 0, 0), ×6, 39 cm⁻¹, 2.2 km/s, 140 ps, 2.7%; branch 25 at q = (1/7, 0, 1/3), ×6, 80 cm⁻¹, 4.2 km/s, 40 ps, 2.7%; branch 2 at q = (0, 1/7, 1/3), ×6, 39 cm⁻¹, 2.2 km/s, 140 ps, 2.6%; branch 2 at q = (1/7, 0, 1/3), ×6, 39 cm⁻¹, 2.2 km/s, 140 ps, 2.5%; branch 1 at q = (1/7, 0, 1/3), ×6, 38 cm⁻¹, 2.4 km/s, 120 ps, 2.5%; branch 1 at q = (1/7, 0, 0), ×6, 37 cm⁻¹, 2.4 km/s, 120 ps, 2.5%; branch 1 at q = (0, 1/7, 1/3), ×6, 38 cm⁻¹, 2.4 km/s, 120 ps, 2.5%. The modes nearest Γ also stand for the longer waves that the mesh misses, so their shares, and those of the lowest frequencies, depend on the mesh. The four-phonon rates are sampled at random, so the lifetime and share of a mode that is scattered mostly that way can be far off.", "It would be 25% higher without four-phonon scattering, 11% higher with one isotope of each element, and the same by relaxation times. Tunnelling between modes gives 4% of it, or 0.91 W/(m K), which is left out of the shares of the heat above. Our own correction for the longest sound waves, which phono3py's mesh samples poorly, has taken 10% off the conductivity. In grains of 100 nm, whose walls scatter every phonon, it is 9.07 W/(m K), or 38% as much. That includes 0.93 W/(m K) of tunnelling, which was calculated again with the walls' scattering added to the modes' widths. Of the heat in those grains, tunnelling aside, half is carried below 77 cm⁻¹ and nine tenths below 142, and the lowest three branches carry 15%. Tunnelling isn't calculated again for the mean values without four-phonon scattering and with one isotope of each element, but is held at 0.91 W/(m K).", "By the fitted force constants, the lowest optical mode at Γ is 18 cm⁻¹, moving the atoms mostly perpendicular to c, with 68% of its kinetic energy on Zn and 32% on S; and the lowest mode of the waves that double the cell, at A, is 9 cm⁻¹, moving the atoms mostly perpendicular to c, with 67% of its kinetic energy on Zn and 33% on S. Under 40 cm⁻¹ the fit can be off by tens of cm⁻¹, and can hide a weak instability. A mode can be low because its atoms are heavy, so these shares needn't show which atom is held most loosely.", "In its harmonic spectrum, by frozen waves, a mode at Γ or on the zone's boundary is too soft, beside the calculation's noise, to be sure of its frequency or that it's real."]}, "run_times": {"this_property": ["Drawing of randomly displaced supercells: 3 s on 4 vCPUs (AMD EPYC).", "r²SCAN single point, 52 runs: from 20 s (96 atoms, 10 k-points) to 4.8 min (160 atoms, 12 k-points) on 16 vCPUs, summing to 54 min.", "r²SCAN DFPT permittivity and Born charges with their ground state (32 atoms, 49 k-points, further k-points of its own for the field's response): 3.8 min on 16 vCPUs (Intel Xeon).", "phono3py and FourPhonon, phonon Boltzmann transport with three-phonon scattering and randomly sampled four-phonon processes, after a fit of force constants to given forces (32 atoms, 147 three-phonon q-points): 10 min on 16 vCPUs (Intel Xeon).", "Together these used 18 vCPU-hours."]}}